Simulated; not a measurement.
{"formula": "C14H13N5O5", "space_group": "P-1", "property": "point defect", "of": {"defect": "S on O's site", "site": ["O", "2i", 0.3491, 0.4315, 0.1845]}, "method": {"name": "r²SCAN+rVV10 supercell at one k-point, searched from several starting structures in PBEsol, corrected for its size, and set against HSE06's band edges", "program": "VASP 6.6.1, with our DFT code for the band edges and the permittivity, and pydefect 0.10.1 for the correction"}, "caution": "Some of these results are doubtful; see the notes after them.", "structure": {"cell": {"a": 5.814, "b": 7.672, "c": 16.149, "alpha": 82.38, "beta": 81.01, "gamma": 86.44}, "sites": [["C", "2i", 0.0386, 0.4538, 0.1149], ["C", "2i", 0.0309, 0.4839, 0.807], ["C", "2i", 0.0707, 0.2212, 0.5222], ["C", "2i", 0.1015, 0.9716, 0.1008], ["C", "2i", 0.1086, 0.0574, 0.2458], ["C", "2i", 0.1638, 0.5025, 0.2333], ["C", "2i", 0.2074, 0.5481, 0.312], ["C", "2i", 0.2184, 0.9768, 0.1768], ["C", "2i", 0.2306, 0.6957, 0.5524], ["C", "2i", 0.2702, 0.4042, 0.1132], ["C", "2i", 0.2946, 0.6253, 0.4679], ["C", "2i", 0.4195, 0.9938, 0.319], ["C", "2i", 0.4413, 0.9012, 0.1822], ["C", "2i", 0.458, 0.0918, 0.7459], ["H", "2i", 0.0645, 0.8803, 0.7543], ["H", "2i", 0.0425, 0.9307, 0.9016], ["H", "2i", 0.0679, 0.5584, 0.9327], ["H", "2i", 0.071, 0.1539, 0.3956], ["H", "2i", 0.0316, 0.8422, 0.1014], ["H", "2i", 0.225, -0.0063, 0.0426], ["H", "2i", 0.2029, 0.4383, 0.7813], ["H", "2i", 0.2862, 0.1503, 0.7392], ["H", "2i", 0.3245, 0.4825, 0.4751], ["H", "2i", 0.3726, 0.5014, 0.3328], ["H", "2i", 0.4523, 0.6858, 0.4325], ["H", "2i", 0.4933, 0.0059, 0.3755], ["H", "2i", 0.4667, 0.1624, 0.8703], ["O", "2i", 0.255, 0.1566, 0.5399], ["O", "2i", 0.3491, 0.4315, 0.1845], ["O", "2i", 0.3592, 0.322, 0.9832], ["O", "2i", 0.3431, 0.6752, 0.6106], ["O", "2i", 0.381, 0.7292, 0.931], ["N", "2i", 0.0202, 0.7852, 0.5514], ["N", "2i", 0.0481, 0.6409, 0.3539], ["N", "2i", 0.0901, 0.6784, 0.4281], ["N", "2i", 0.2063, 0.0664, 0.3147], ["N", "2i", 0.4264, 0.3278, 0.0521]], "relaxed_in": "r²SCAN+rVV10", "starting_structure": "a measured one from the Crystallography Open Database"}, "values": {"host_band_gap_eV": 2.57, "stable_charges": [0], "transition_levels": [], "formation_energy_with_fermi_level_at_valence_band_top_eV": {"0": -0.48, "-1": 2.29}, "formation_energy_with_fermi_level_in_mid_gap_eV": -0.48, "growth_for_these_energies": {"chemical_potentials_from_elements_at_0_K_eV": {"S": -0.14, "O": -2.23}, "in_equilibrium_with": ["the phases into which the crystal would decompose, in its place", "elemental C", "solid C₃H₃O₃N₃ from the Materials Project", "solid NH₄CH₂O₂N from the Materials Project", "solid NH₄HCO₃ from the Materials Project", "solid (NH₄)₂SO₄ from the Materials Project"]}}, "ground_state": {"method": "r²SCAN+rVV10", "program": "our DFT code", "energy_above_hull_meV_per_atom": 346, "magnetic_order": "none"}, "notes_on_the_results": {"notes": ["Its formation energy is below zero at every Fermi level, so either the crystal takes up this defect in bulk, or a competing phase that would limit it isn't listed.", "Charges from +2 to −2 were calculated, in a supercell of 148 atoms whose images lie 9.3 Å apart. There, at one mean-value k-point, away from Γ, VASP relaxed 18 defect structures with PBEsol, and then, with r²SCAN+rVV10, the best at each charge that the defect held. A relaxation stops, often at its first step in the second functional, once it is predicted to gain under 4 meV more in the first or 8 meV in the second, and that gain is counted. One that runs out of steps may have up to 50 meV left. The size correction (after Kumagai and Oba) uses a static permittivity of 2.7 to 6.2 by axis. Of three sites it is on the one that is lowest at a charge of 0, by 0.16 and 0.87 eV in PBEsol. Its other charges were started only there, and on another site its levels may differ. Of the five sites that O has, only three were calculated.", "Aligned by the mean electrostatic potential, HSE06's valence-band top lies 0.33 eV below r²SCAN+rVV10's, and its conduction-band bottom 0.33 eV above r²SCAN+rVV10's, whose gap is 1.91 eV with the supercell's settings. Unless it is said below, a deep level stays put while those edges move, so its depth changes by that edge's shift.", "The defect is neutral at every Fermi level, with no level in the gap. No negative state was found to be stable in the gap (though the crossing (0/−1) lies only 0.20 eV inside the conduction band).", "At a charge of 0, it has 2 C at 1.71 Å, where O had 2 C at 1.36 Å, and lies 0.5 Å off the site.", "By these energies the crystal can't form from H₂, N₂ and O₂ at 1000 K and 1 bar (−0.71 eV for H, −1.03 eV for N and −1.10 eV for O), so, of the growths that its competing phases allow, the one that needs the least of those gases is taken, whether or not it is the best. These energies put the crystal 345 meV per atom above its competing phases of other formulas, so it is taken as level with them, which narrows the chemical potentials' range or fixes them.", "With the Fermi level at the valence-band top, the formation energy is 5.91 eV at a charge of −2. By these runs that charge is never stable, and in a larger cell the defect may not keep it.", "No growth is in equilibrium with so unstable a crystal. Its own atoms' chemical potentials are on average 0.35 eV higher than those that are used, and one element's may be many times that, which would shift the formation energies, but not the levels. The supercell's shape and volume were held, and the strain around this S reaches its images, so the formation energies may be too high or too low.", "At a charge of −1, where it isn't stable, the last carriers may be the band's own, which only so small a cell holds near the defect. An electron that might trap itself beside it wasn't sought. Only the nearest neighbours are listed, so longer bonds may be left out. HSE06 often makes so wide a gap too narrow, by a few tenths of an eV or, in the widest, by over 2 eV, so levels may lie further from one edge or both than is given, and one just inside the true gap may be missed. The edges' error also passes into the formation energies of charged states, and of those with a shallow or localised carrier.", "The remaining notes are on the crystal's structure and ground state.", "Its volume ends 5% smaller than in the measured structure from which it began. The calculation leaves out thermal and zero-point expansion.", "In our tests on crystals of molecules, so narrow a gap in r²SCAN+rVV10 was typically 25 to 40% narrower than HSE06's, which may itself be too narrow."], "on_the_method": {"known_error": "This sort of defect wasn't checked systematically, but donors' levels deeper than 0.1 eV were 0.4 eV from measured ones on average, and anion vacancies' 0.6 eV; formation energies were 0.5 eV off for Schottky and Frenkel pairs, nearly all in halides, and a like calculation of neutral oxygen vacancies was 0.8 eV off."}}, "run_times": {"this_property": ["Our DFT code, r²SCAN single point, 2 runs (74 atoms): 9 s (18 k-points) and 33 s (60 k-points) on 16 vCPUs (AMD EPYC).", "Our DFT code, r²SCAN single point with band energies, 3 runs (74 atoms): from 17 s (32 k-points, bands at 4 k-points) to 26 s (18 k-points, bands at 72 k-points) on 16 vCPUs (AMD EPYC), summing to 65 s.", "Our DFT code, HSE06 single point with band energies (74 atoms, 18 k-points, bands at 3 k-points): 6.3 min on 32 vCPUs (AMD EPYC).", "Our DFT code, r²SCAN DFPT Γ-point phonons, permittivity and Born charges with their ground state (74 atoms, 24 k-points, further k-points of its own for the field's response): 3.7 min on 16 vCPUs (AMD EPYC).", "pydefect, finite-size charge corrections, 15 runs: 2 to 4 s each on 4 vCPUs, summing to 41 s.", "Its runs, timed or not, include those on the perfect crystal, and any on an element, but not those behind its hull of competing phases."]}}